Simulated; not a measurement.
{"formula": "Nb2PtTe6", "space_group": "C2/m", "property": "optical response and colour of a metal", "method": {"name": "r²SCAN+rVV10", "program": "dft", "known_error": "In our tests on 21 metals, its reflectance near 633 nm missed the measured one by 4 percentage points in the median, but by 19 to 28 in copper, TiN and AuAl₂, and in an earlier test by 38 in VN."}, "notes": ["The spectrum is that of independent particles, without local fields or spin–orbit coupling. The free electrons' damping isn't calculated, but taken as 0.1 eV. The transitions between bands are smeared by 0.1 eV, and their lifetimes, which would smooth peaks and dips, are left out.", "A reflectance is a flat surface's at normal incidence, and the colour is that of its mirror reflection in daylight. They and ε are means over polarisations. The film is free-standing and has that mean ε, and the sunlight is AM1.5G. The sphere is far smaller than the wavelength, and a value for a range is a mean over photon energy. The dip is the lowest clear local minimum from 390 to 750 nm, and its place is only rough.", "Local fields would change ε most for light polarised perpendicular to its layers.", "The lowest plasmon is taken as the first energy at which ε₁ rises through zero with an ε₂ under 2, or under 5 if that zero is sharp. The strongest peak of energy loss can lie far higher. Over 8 eV ε₁ often grazes zero, so the plasmon can be many eV wide, and another zero could have counted. Its energy hasn't been tested against measurement."], "values": {"unscreened_plasma_energy_of_free_electrons_eV": 2.07, "least_unscreened_plasma_energy_over_polarisations_eV": 0.69, "polarisation_of_plasmon_and_onset": "in the direction in which the crystal conducts best", "lowest_plasmon_eV": 18.11, "interband_onset_eV": null, "reflectance_percent": {"450 nm": 41, "550 nm": 41, "633 nm": 42, "650 nm": 42}, "permittivity_at_633_nm": {"ε1": 11, "ε2": 12}, "dip_in_reflectance": {"wavelength_nm": 520, "reflectance_percent": 40}, "interband_ε2": {"0.5 eV": 7.4, "0.75 eV": 6.7, "1 eV": 10, "1.25 eV": 18, "1.5 eV": 14, "2 eV": 12, "3 eV": 13, "5 eV": 9.0}, "colour_CIELAB": {"L*": 70, "a*": 2, "b*": 0, "C*": 2}, "sunlight_absorbed_by_an_opaque_piece_percent": 57, "daylight_through_a_10_nm_film_percent": 32, "width_of_hyperbolic_range_eV": 0.1, "absorption_of_a_small_sphere_in_water_um2_per_um3": {"400 to 700 nm": 11, "700 to 1350 nm": 3.5}, "mean_interband_ε2_from_800_to_2500_nm": 11}, "structure": {"cell": {"a": 13.77, "b": 3.573, "c": 11.277, "beta": 117.6}, "sites": [["Pt", "2a", 0, 0, 0], ["Nb", "4i", 0.3286, 0, 0.7164], ["Te", "4i", 0.0017, 0, 0.7676], ["Te", "4i", 0.2146, 0, 0.1219], ["Te", "4i", 0.3368, 0, 0.4594]], "relaxed_in": "r²SCAN+rVV10", "starting_structure": "a calculated one, made by putting other elements into a structure from the Materials Project or the Crystallography Open Database and relaxing it with the learned potential PET-OMat"}, "ground_state": {"method": "r²SCAN+rVV10", "program": "dft", "energy_above_hull_meV_per_atom": 38, "magnetic_order": "none"}, "notes_on_the_results": {"notes": ["The free electrons' plasma energy is 2.07 eV (3.1 along b, 1.6 at 42° from c and 0.7 at 14° from a). The plasmon is given for light polarised in the direction in which the crystal conducts best. That polarisation's ε₁ first rises through zero at 0.61 eV, but with an ε₂ of 16 that is too damped to count as a plasmon. The lowest zero that is sharp, or has little loss, is the plasmon at 18.11 eV.", "Up to 8 eV, the mean ε₂ of the transitions between bands has local peaks of 18 at 1.3 eV and 15 at 3.6 eV. For light polarised in the direction in which the crystal conducts best, the ε₂ of the transitions between bands is already over 1 at 0.3 eV, the lowest energy that is looked at, so no onset is given. A clear window, in which it stays under 1 just above the plasmon, is looked for only where the plasmon lies under 5 eV.", "At 633 nm, depending on the polarisation, the reflectance runs from 40 to 44%, a contrast of 4 points.", "The absorption of a small sphere of it in water has no strong, clear peak between 0.5 and 5 eV, but rises to 52 μm² per μm³ by 5 eV. The sphere's plasmon needs ε₁ near −3.5 and a small ε₂.", "From 0.32 eV to 0.42 eV the crystal is hyperbolic: ε₁ is negative for one polarisation and positive for another, and in both larger in size than ε₂. The loss matters least at 0.35 eV, where ε is −46 + 32i along b and 8.8 + 5.9i at 13° from a. Its lower end is set by the positive ε₁, and just beyond it ε is 7.7 + 7.9i at 14° from a. Its upper end is set by the negative ε₁, and just beyond it ε is −22 + 23i along b."]}, "run_times": {"this_property": ["r²SCAN+rVV10 single point with independent-particle optics (9 atoms, 240 k-points, 154 bands, k·p interpolation between the k-points): 56 s on 16 vCPUs (AMD EPYC)."]}}